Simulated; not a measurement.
{"formula": "Rb2PtClF3", "space_group": "Amm2", "property": "spin–orbit splittings at the band edges", "method": {"name": "r²SCAN with spin–orbit coupling", "program": "dft", "known_error": "In our tests on 11 semiconductors with no atom heavier than tellurium, r²SCAN's split-off energies were typically 5% under the measured ones (in Carrier and Wei, arXiv:cond-mat/0403409), while its gaps are usually too narrow, and its spin splittings have had only one test against measurement (Sakano et al., arXiv:1205.3005)."}, "notes": ["The bands, and so the gap, were made self-consistent with spin–orbit coupling, with no atom moved.", "Coordinates of k are in the reciprocal axes of the conventional cell.", "The remaining notes are on the crystal's structure and ground state.", "In our tests on compounds of Rh, Ir, Pd, Pt or Au with oxygen or a halogen, the gap in r²SCAN was typically 30 to 50% narrower than HSE06's, which may itself be too wide.", "With spin–orbit coupling a gap in r²SCAN is usually too narrow, so it needn't be nearer the real one than the gap without."], "values": {"r²SCAN_gap_without_the_coupling_eV": 2.51, "r²SCAN_gap_with_the_coupling_eV": 2.3, "valence_top_at": "near k = (0.5, 0.42, 0.25)", "conduction_bottom_at": "zone-boundary point k = (0, 1, 0)", "valence_spin_splitting_meV": 8, "valence_spin_splitting_coefficient_α_eV_Å": 0.1, "conduction_spin_splitting_meV": 0, "conduction_spin_splitting_coefficient_α_eV_Å": "under 0.05"}, "structure": {"cell": {"a": 3.874, "b": 9.842, "c": 8.251}, "sites": [["Rb", "4d", 0, 0.2189, 0], ["Pt", "2b", 0.5, 0, 0.2726], ["Cl", "2b", 0.5, 0, 0.5483], ["F", "2b", 0.5, 0, 0.0279], ["F", "4e", 0.5, 0.2019, 0.2649]], "relaxed_in": "r²SCAN", "starting_structure": "a calculated one from the Open Quantum Materials Database"}, "ground_state": {"method": "r²SCAN", "program": "dft", "energy_above_hull_meV_per_atom": 37, "magnetic_order": "none"}, "notes_on_the_results": {"notes": ["Without the coupling, the valence edge at the zone-boundary point k = (0.5, 0.5, 0.5) has three levels within 477 meV. With it, the second pair of levels there lies 303 meV lower than the first, and the third 996 meV lower. The closest fit to one threefold level has a split-off energy of 778 meV. That doesn't count as a value, since levels so far apart may be unrelated, and fit by chance.", "Without the coupling, the conduction edge isn't a threefold level that lies clear of the other bands, so it gets no split-off energy.", "Spins at the valence edge: the band's two branches lie 8.5 meV apart. The edge lies 0.198 Å⁻¹ from the zone-boundary point k = (0.5, 0.5, 0.5), where time reversal makes them meet, and 2.5 meV higher than the band there. Near that point they part by 2αk, with a linear coefficient α of 0.10 eV Å along [1 0 0] and next to nothing across it. The edge was found in a direction in which α is under 0.05 eV Å. The spins keep mostly to one axis, roughly along [0 3 2]. Their component along it makes up 98% of their squared length, with each direction of k weighted by its splitting squared. The points that are equivalent to it, or nearly, have other axes, and over them all the share is 68%. Rashba's pattern makes up 58% of the spins' squared length, with the same weights.", "Spins at the conduction edge: the band's two branches lie within 1 meV of each other. Near the zone-boundary point k = (0, 1, 0) they have no splitting that is linear in k, or one with a coefficient under 0.05 eV Å. The fit gives about 0.040, which is too small to be resolved here."]}, "run_times": {"this_property": ["r²SCAN+SOC single point with band energies (7 atoms, 54 k-points, with a search for the band edges over many further k-points): 12 s on 16 vCPUs (Intel Xeon)."]}}